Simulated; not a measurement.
{"formula": "Bi2GeO5", "space_group": "Cmc2_1", "property": "piezoelectric response", "method": {"name": "r²SCAN, from the Berry phases and stresses of strained cells, the Born charges and the vibrations at Γ, at 0 K", "program": "dft", "known_error": "In our tests of r²SCAN on three crystals like wurtzite, d₃₃ was 2 to 20% from the measured one, and a soft crystal's coefficients, or those whose electrons' and atoms' parts largely cancel, can be much further off."}, "notes": ["The coefficients are the independent ones of one domain, in Voigt's notation, with x along a and y in the plane of a and b. e is for a held strain, and d for a free crystal.", "The values leave out spin–orbit coupling.", "The remaining notes are on the crystal's structure and ground state.", "With spin–orbit coupling a gap in r²SCAN is usually too narrow, so it needn't be nearer the real one than the gap without."], "caution": "Some of these results are doubtful; see the notes after them.", "structure": {"cell": {"a": 15.722, "b": 5.52, "c": 5.402}, "sites": [["Bi", "8b", 0.1684, 0.2194, 0], ["Ge", "4a", 0, 0.3138, 0.4577], ["O", "4a", 0, 0.4164, 0.7717], ["O", "8b", 0.0959, 0.1682, 0.4064], ["O", "8b", 0.2481, 0.0147, 0.7235]], "relaxed_in": "r²SCAN", "starting_structure": "a calculated one from the Materials Project"}, "values": {"largest_longitudinal_e_C_per_m2": 3.14, "largest_longitudinal_d_pC_per_N": 26.5, "largest_shear_d_pC_per_N": 35.8, "size_of_hydrostatic_d_pC_per_N": 38.3, "largest_longitudinal_g_mV_m_per_N": 62.7, "largest_thickness_coupling_k2_percent": 20.8, "largest_shear_thickness_coupling_k2_percent": 12.9, "largest_clamped_film_e31f_C_per_m2": 1.8, "largest_harvesting_figure_GPa": 9.6, "e_C_per_m2": {"e15": -0.34, "e24": 1.49, "e31": 1.78, "e32": 2.27, "e33": 3.08}, "d_pC_per_N": {"d15": -8.0, "d24": 35.8, "d31": 0.6, "d32": 14.2, "d33": 23.6}, "elastic_constants_GPa": {"C11": 136, "C12": 64.1, "C13": 34.0, "C22": 127, "C23": 18.2, "C33": 119, "C44": 41.7, "C55": 42.4, "C66": 56.8}}, "ground_state": {"method": "r²SCAN", "program": "dft", "energy_above_hull_meV_per_atom": 8, "magnetic_order": "none"}, "notes_on_the_results": {"notes": ["The longitudinal e is largest in size along (x, y, z) = (0.00, 0.44, 0.90), at +3.14 C/m². Of that, −0.25 comes from the electrons with the atoms held, and +3.39 from the atoms' shifts, to which the vibration at 72 cm⁻¹ (43% Ge, 32% Bi and 25% O, by kinetic energy) gives +1.85.", "A plate's most nearly longitudinal thickness vibration has a coupling k² of up to 20.8%, with the plate's normal along (x, y, z) = (0.00, 0.47, 0.88). Along it, the static permittivity with the cell held is 37.2, and the stiffness against stretching is 113 GPa. A shear thickness vibration's k² is up to 12.9%, with the normal along b.", "In a film that its substrate holds in the plane, the transverse coefficient e₃₁,f, which is the charge on its faces for a stretch in the plane, is up to 1.80 C/m² in size, with the film's normal along c. The harvesting figure e₃₁,f²/ε is up to 9.6 GPa, with the normal along (x, y, z) = (0.80, 0.21, 0.55), where the film's relative permittivity is 27.9.", "In size, the largest longitudinal d is 26.5 pC/N, along (x, y, z) = (0.00, 0.61, 0.79). The largest voltage coefficient g of a plate with electrodes on its faces, which is d over the free crystal's permittivity, both along its normal, is 62.7 mV m/N, along (x, y, z) = (0.00, 0.62, 0.78). The largest shear coefficient of any cut is 35.8 pC/N in size, with the field along b, and the shear in a plane that contains the field. The hydrostatic coefficient, which is the polarisation that an equal pressure on all sides gives, is 38.3 pC/N in size. For a field along the polar axis, in whichever sense gives the larger result, the least of the three principal strain coefficients is 0.6 pC/N. That is no further from zero than its error of 0.8 pC/N, so its sign isn't settled.", "The remaining notes are on the crystal's structure and ground state.", "Learned potentials relaxed some other structures of this formula and put them higher, and DFT didn't calculate them, so one may still be lower.", "Without spin–orbit coupling, a wide gap in r²SCAN of an oxide of Bi is typically within about 10% of the measured edge of absorption."]}, "run_times": {"this_property": ["r²SCAN DFPT Γ-point phonons, permittivity and Born charges with their ground state (16 atoms, 36 k-points, 240-point k-mesh for the field's response in a reduced basis): 4.2 min on 16 vCPUs (AMD EPYC).", "r²SCAN single point with Berry-phase polarisation, 7 runs (16 atoms, 5×5×5 k-mesh): 92 s to 2.1 min each on 4 vCPUs (Intel Xeon), summing to 14 min.", "Together these used 2.0 vCPU-hours."]}}